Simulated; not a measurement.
{"fragment": "OOH", "formula": "HO2", "face": "Pt(111)", "about": "Part of a network of reactions for the thermal atomic layer deposition of Pt on itself. The slab was cut from the crystal at rev-vdW-DF2's lattice (a = 3.954 Å), and is 6.8 Å thick, with its lowest 50% of atoms held. In rev-vdW-DF2's tests of this slab with Cl, CO and an adatom, a finer k-mesh than the energies' moved an energy of adsorption by up to 0.02 eV (1.5%), a wider cell (where the site was the same) by 0.03 eV (1.7%), and more held layers by 0.04 eV (2.7%), where the percentages are of those energies' mean size.", "method": "Plane-wave PAW DFT. rev-vdW-DF2 made the structures and vibrations, from starts that learned potentials proposed, and r²SCAN+rVV10, optB88-vdW and RPBE are single points on those structures. optB88-vdW is close kin to rev-vdW-DF2, so their agreement shows little, and RPBE has no dispersion, so it binds large fragments too weakly. A star marks what is adsorbed. Each fragment is alone in its cell on a clean face, where a film that grows is crowded and rough. Energies are electronic, with no zero-point energy unless they say so. The slab is Pt76, with its lowest 38 atoms held, in a cell of 1.29 nm² by 22.5 Å, with a dipole correction. Its k-mesh is 2×2 shifted for structures and 3×3 shifted for energies, which are extrapolated from a Gaussian smearing of 0.2 eV. Each energy had a search for lower electronic states. rev-vdW-DF2's also tested for a magnet, and the other methods have spin only where it found one. Free molecules and solids were relaxed in rev-vdW-DF2 too, in cells and meshes of their own, and each method has one cutoff for them and the slab. Atoms count as bonded within 1.22 times the sum of their covalent radii plus 0.1 Å, and hollows of different stacking aren't told apart. Wavenumbers are with the slab held still, so by the reduced mass the stretch of a bond to one of its atoms is too low, by up to about half where that atom is much the lighter.", "search": "The learned potential PET-MAD relaxed 40 starts, which were made by docking it at random sites. It then tried 16 changes to the lowest. Another learned potential relaxed 96 more starts. DFT relaxed 5 of the proposed structures.", "known_errors": ["Against 9 binding energies of H, O and small molecules on Ru, Rh and Ir, derived from measurements, the mean absolute error was 0.33 eV (29% of the mean size) in rev-vdW-DF2, 0.49 (43%) in r²SCAN+rVV10, 0.33 (29%) in optB88-vdW and 0.29 (25%) in RPBE. In rev-vdW-DF2, all of them were too strong. RPBE's error is mostly that of NH₃ and two alkanes, which it binds too weakly or not at all. In rev-vdW-DF2, 7 differences between them of over 0.2 eV (0.61 on average) were 25% off, and 100% had the right sign. So rev-vdW-DF2 missed our pass mark (0.2 eV and 25%, with differences under 50% off and 85% right in sign). Trends between faces are barely tested. No measured case had a halogen, a precursor or a large ligand, or was on Mo or a compound.", "A random 75 early fragments were searched again, about three times as hard and from another seed. In rev-vdW-DF2 that found a state over 0.1 eV lower (3% of a mean formation energy) in 6 of them, by at most 0.8 eV. The larger ones among them had had about 50 to 65 starts on PET-MAD, where later ones have 112."], "first_starts_that_became_something_else_on_PET-MAD": {"OH* + O*": 19}, "formation_energy_eV": {"reaction": "2 H2O(g) → OOH* + 1.5 H2(g)", "rev-vdW-DF2": 3.55, "r²SCAN+rVV10": 3.59, "optB88-vdW": 3.48, "RPBE": 4.24, "range": "0.76 eV, 20% of their mean size (0.11 eV without RPBE)", "signs": "agree"}, "in_rev-vdW-DF2": {"bonded": "O to 1 Pt (×2)", "bonds_to_the_slab_Å": {"O1–Pt(s)": [2.0], "O2–Pt(s)": [2.29]}, "own_bonds_Å": {"O1–O2": 1.49, "O2–H3": 0.99}, "bader_charge_e": -0.33, "bader_charges_e": {"O1": -0.36, "O2": -0.54, "H3": 0.57}, "work_function_eV": {"clean": 5.95, "with_it": 5.83}, "d_band_centre_of_the_bonded_atoms_when_clean_eV": -2.18, "largest_move_of_a_slab_atom_Å": 0.09, "wavenumbers_cm-1": "105 113 130 292 475 573 638 1199 3441", "poses_and_their_eV_above_it_on_the_structures_mesh": [["O to 1 Pt (×2)", 0.0], ["O to 2 Pt", 0.22], ["O to 3 Pt", 0.29]], "structure_Å": "O1 0.00 0.00 2.02; O2 1.31 -0.69 2.16; H3 1.01 -1.61 2.37; Pt(s) -0.47 0.15 0.09; Pt(s) 2.12 -0.94 0.03"}, "doubts": ["Some of these results are doubtful; see the notes after them."], "notes_on_the_results": {"doubts": ["In DFT 1 of its 5 starts didn't stay whole, and the lowest of those became OH* + O*, so this minimum may be a high and short-lived one, whose energy is no guide to how strongly the face binds it."]}, "run_times": ["a search for a fragment's poses with the learned potential PET-MAD (79 atoms): 314 s on 16 vCPUs (AMD EPYC).", "relaxations with a learned potential, and not DFT (79 atoms): 13 s on one shared H100.", "rev-vdW-DF2 relaxation of a slab, 6 runs (76 to 79 atoms): 81 to 420 s each on 16 vCPUs (AMD EPYC, Intel Xeon).", "rev-vdW-DF2 single point on a slab, with a search for lower electronic states, 3 runs (76 to 79 atoms): 46 to 812 s each on 16 vCPUs (AMD EPYC, Intel Xeon).", "r²SCAN+rVV10 single point on a slab, with a search for lower electronic states, 2 runs (76 to 79 atoms): 208 to 250 s each on 16 vCPUs (AMD EPYC, Intel Xeon).", "optB88-vdW single point on a slab, with a search for lower electronic states, 2 runs (76 to 79 atoms): 71 to 84 s each on 16 vCPUs (AMD EPYC).", "RPBE single point on a slab, with a search for lower electronic states, 2 runs (76 to 79 atoms): 46 to 78 s each on 16 vCPUs (AMD EPYC).", "rev-vdW-DF2 force constants of an adsorbate by finite differences in the DFT code (79 atoms): 682 s on 16 vCPUs (Intel Xeon)."]}